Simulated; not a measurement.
{"formula": "RbSmHgTe3", "space_group": "Cmcm", "property": "refractive index and optical absorption", "method": {"name": "r²SCAN+rVV10 by independent particles, moved to HSE06's gap, without excitons, local fields, phonons or spin–orbit coupling", "program": "our DFT code", "known_error": "We have no test with 4f electrons held in the core, and in our tests on 54 other crystals with direct gaps over 1.2 eV, it missed the refractive index measured below the gap by 3% on average."}, "notes": ["If p, d or f levels of Hg and Te form a band edge, spin–orbit coupling mixes them, which can brighten a weak or forbidden transition, though not one that parity forbids, and can shrink the spread between polarisations. The 4f electrons of Sm are held in the core, so every transition from or to them is missing, and the real crystal can absorb light below these onsets.", "The onsets share the error of HSE06's gap. In our tests on six semiconductors with 4f electrons in the core, HSE06's gap was narrower than the measured one, mostly an edge of absorption, by 0.35 eV on average and by up to 0.6.", "The remaining notes are on the crystal's structure and ground state.", "Sm is calculated as trivalent, with its 4f electrons held in the core, so their moment and levels are left out. Its PAW file is pslibrary's, regenerated with an added f projector that was set by agreement with VASP.", "Sm's empty 4f level may really lie below the conduction band, and narrow the gap.", "The gap in r²SCAN+rVV10 is typically 20 to 30% too narrow, by our tests.", "With spin–orbit coupling a gap in r²SCAN+rVV10 is usually too narrow, so it needn't be nearer the real one than the gap without.", "The ground state's values with spin–orbit coupling are our DFT code's without it, plus the changes that VASP finds in r²SCAN, since our DFT code can't add it with our PAW files that hold 4f electrons in the core."], "caution": "Some of these results are doubtful; see the notes after them.", "structure": {"cell": {"a": 4.513, "b": 15.967, "c": 11.821}, "sites": [["Rb", "4c", 0, 0.2466, 0.25], ["Sm", "4a", 0, 0, 0], ["Hg", "4c", 0, 0.5413, 0.25], ["Te", "4c", 0, 0.9272, 0.25], ["Te", "8f", 0, 0.3665, 0.5491]], "relaxed_in": "r²SCAN+rVV10", "starting_structure": "a calculated one from the Open Quantum Materials Database"}, "values": {"refractive_index_at_long_wavelengths": 2.73, "electronic_permittivity": 7.45, "refractive_index_at_589_nm": 3.19, "refractive_index_at_589_nm_by_polarisation": {"along a": 3.29, "along b": 2.97, "along c": 3.3}, "birefringence_at_long_wavelengths": 0.214, "birefringence_at_589_nm": 0.331, "abbe_number": null, "onset_of_direct_absorption_at_1_per_μm_eV": 1.85, "onset_above_band_gap_eV": 0.22, "onset_of_direct_absorption_at_10_per_μm_eV": 2.59, "direct_absorption_at_589_nm_per_μm": 4.4, "efficiency_of_an_ideal_solar_cell_0.5_μm_thick_by_direct_absorption_percent": 24.3}, "ground_state": {"method": "r²SCAN+rVV10", "program": "our DFT code", "energy_above_hull_meV_per_atom": 0, "magnetic_order_without_4f_moments": "none"}, "notes_on_the_results": {"notes": ["Every transition is moved up by 0.41 eV, which makes the least direct gap 1.63 eV, as in HSE06. That is also its band gap.", "The transition across r²SCAN+rVV10's least direct gap, at Γ, is weak: its Kane energy 2|p|²/m is 0.99 eV, as a mean over polarisations (3.0 along a, 0.00 along b and 0.00 along c). The first transition at that point whose mean Kane energy is 1 eV or more lies 0.19 eV higher.", "Some polarisation reaches 1 per μm at 1.67 eV, and at 1.91 eV all of them do, a spread of 0.24 eV. By axis, it is first reached at 1.67 eV along a, 1.91 eV along b and 1.85 eV along c.", "Up to 9 eV, the mean ε₂, smoothed by 0.1 eV, has peaks of 13 at 3.5 eV, 8.6 at 5.0 eV and 8.3 at 6.3 eV.", "Light of 589 nm lies above the direct gap, so the index there is the real part of a complex one, which we haven't tested and which can change fast with the wavelength. The mean index rises by 0.1584 from 656 to 486 nm, for an Abbe number of 13.8, which doesn't count, since the crystal absorbs at or near those wavelengths.", "Sunlight (AM1.5G) offers 24.6 mA/cm² above the band gap of 1.63 eV, of which a film 500 nm thick on a mirror, with no reflection at its front, absorbs 19.9. With only the radiative loss of a perfect absorber with that gap, a film's efficiency would be 24.3%.", "Spin–orbit coupling, which is left out, narrows the least direct gap by an estimated 0.22 eV, and may move the onsets by as much. The absorption at 589 nm could then be much stronger.", "The remaining notes are on the crystal's structure and ground state.", "The ground state's band edges weren't searched for again with spin–orbit coupling, so its gap with that may be too wide."]}, "run_times": {"this_property": ["Our DFT code, HSE06 single point (12 atoms, 48 k-points): 2.5 min on 32 vCPUs (Intel Xeon).", "Our DFT code, r²SCAN+rVV10 single point with independent-particle optics (12 atoms, 48 k-points, 24-point k-mesh for the optics, 171 bands, k·p interpolation between the k-points): 3.0 min on 4 vCPUs (Intel Xeon).", "Our DFT code, r²SCAN+rVV10 single point with independent-particle optics (12 atoms, 48 k-points, 1 k-point for the optics, 31 empty bands): 67 s on 4 vCPUs (Intel Xeon).", "Together these used 95 vCPU-minutes."]}}